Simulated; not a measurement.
{"formula": "Np2O3Cl4", "space_group": "P-1", "property": "orbital make-up of the electronic states", "method": {"name": "r²SCAN+rVV10, with Löwdin's projections of the states", "program": "our DFT code", "known_error": "In our tests on 61 crystals, our DFT code and VASP agreed within 0.05 eV on a centre and 1 point on a share nine times in ten, but another choice of orbitals often changes a share by 10 to 60% of itself, and typically moves a centre by 0.1 eV, or by 0.3 for an early metal's d and 0.7 for a metal's p."}, "notes": ["Our DFT code projects the states on free atoms' orbitals, made orthogonal by Löwdin's method, and our own script averages over energy, so counts and shares are approximate.", "A shell's centre is the mean energy of the middle 80% of its filled states, over all its element's atoms, and its marks are the means around their 10% and 90% points. Its count includes its share of the bonds, so a formally empty shell has one too.", "What a shell has below the lowest energy that is counted, as in the 2s bands of N, O and F, is left out, so its count can be short.", "Energies are from the valence-band top, and states are counted down to −12 eV. A shell may have gaps between its marks, so its centre is a mean and needn't be a level. Weight in a distant band can pull a mark far out, and the centre too.", "In reality the 5f states of Np are much changed by spin–orbit coupling and by correlation, which are left out, so their figures are only a rough guide.", "The shares of the highest filled and the lowest empty state are means over any states that are degenerate with them. Those within 0.3 eV can differ, since a flatter band nearby can outweigh that state.", "The rest of the states lies in shells that aren't named, such as most elements' outer s, or in no orbital, as between the atoms. Most metals' empty p shells aren't projected on, so their neighbours' counts and shares take in part of that weight.", "The d shell of Np is wide enough to take in part of the neighbours' states, so its weight in the filled states can be too high.", "The remaining notes are on the crystal's structure and ground state.", "A partly filled 5f shell has several states in r²SCAN, and a calculation can end in one that is up to 0.1 eV per atom above the lowest, with another gap and another ranking of the magnetic orders.", "The ground state's moments on neptunium are the spins alone, without the orbital moments that spin–orbit coupling brings. The real moments on neptunium, and their order, may be quite different, or they may vanish.", "r²SCAN puts the filled 5f levels of neptunium too high and the empty ones too low, so the real gap may be much wider than r²SCAN's, as it was by 1.5 to 2 eV in our tests of three dioxides.", "With spin–orbit coupling a gap in r²SCAN+rVV10 is usually too narrow, so it needn't be nearer the real one than the gap without.", "r²SCAN+rVV10 can choose the wrong magnetic order, or give one to a crystal that really has none."], "caution": "The crystal's structure or ground state is in some doubt; see the notes after the results.", "values": {"filled_shells": {"Np 6d": {"electrons_per_atom": 1.6, "centre_eV": -3.52, "lower_mark_eV": -4.7, "upper_mark_eV": -1.7}, "Np 5f": {"electrons_per_atom": 3.6, "centre_eV": -1.34, "lower_mark_eV": -3.5, "upper_mark_eV": -0.1}, "O 2p": {"electrons_per_atom": 4.4, "centre_eV": -3.17, "lower_mark_eV": -4.6, "upper_mark_eV": -1.5}, "Cl 3p": {"electrons_per_atom": 5.2, "centre_eV": -1.85, "lower_mark_eV": -3.5, "upper_mark_eV": -0.7}}, "shares_within_0.3_eV_of_the_valence_band_top_percent": {"Np 5f": 76, "Cl 3p": 16, "O 2p": 5, "Np 6d": 1, "the rest": 1}, "shares_within_0.3_eV_of_the_conduction_band_bottom_percent": {"Np 5f": 88, "O 2p": 5, "Cl 3p": 4, "Np 6d": 2, "the rest": 2}, "shares_of_the_highest_filled_state_percent": {"Np 5f": 68, "Cl 3p": 21, "O 2p": 9, "Np 6d": 1, "the rest": 1}, "shares_of_the_lowest_empty_state_percent": {"Np 5f": 89, "O 2p": 4, "Cl 3p": 3, "Np 6d": 1, "the rest": 3}}, "structure": {"cell": {"a": 4.044, "b": 7.304, "c": 6.826, "alpha": 108.06, "beta": 82.89, "gamma": 95.24}, "sites": [["Np", "2i", 0.0265, 0.1931, 0.8324], ["O", "1a", 0, 0, 0], ["O", "2i", 0.4826, 0.7792, 0.1408], ["Cl", "2i", 0.0502, 0.5503, 0.7818], ["Cl", "2i", 0.2409, 0.1549, 0.4283]], "relaxed_in": "r²SCAN+rVV10", "starting_structure": "a calculated one from the Alexandria database"}, "ground_state": {"method": "r²SCAN+rVV10", "program": "our DFT code", "energy_above_hull_meV_per_atom": 61, "magnetic_order": "antiferromagnetic"}, "notes_on_the_results": {"notes": ["The remaining notes are on the crystal's structure and ground state.", "The crystal's relaxation moved far from the starting structure.", "The crystal's strongest bonds, judged by their lengths, formed layers before its relaxation, and now form a three-dimensional network."]}, "run_times": {"this_property": ["Our DFT code, r²SCAN+rVV10 single point with density of states (18 atoms, 4×4×4 k-mesh, 576-point k-mesh for the density of states, spin-polarised): 2.1 min on 16 vCPUs (Intel Xeon)."]}}